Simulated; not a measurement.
{"material": "amorphous Hf₄₅Al₂₆Nb₂₃Si₆ oxide", "family": "amorphous high-κ oxides", "design": {"base": "Hf", "second": "Nb", "second_percent": 23, "third": "Al", "third_percent": 26, "fourth": "Si", "fourth_percent": 6, "nitrogen": 0}, "nominal_atomic_percent": {"Al": 8.71, "Hf": 15.08, "Nb": 7.71, "O": 66.5, "Si": 2.01}, "method": "One cell of this glass, which learned potentials quenched from the melt and DFT then relaxed. One cell's values scatter about the glass's. Springs kept the hot anions from pairing. So fast a quench leaves more disorder than a real glass has, and the composition may really crystallise or unmix. VASP then calculated the cells in r²SCAN+rVV10 at one k-point, without spin. A cell counts as relaxed if no force is over 0.15 eV/Å. A learned potential proposes how the ions follow a strain or a field, and directions in which it slides are pinned. That can leave one cell's modulus a fifth too high. The moduli are Voigt's averages, an upper bound. Neighbours are counted within 1.32 times the cation's usual distance to its three nearest anions, and their means are over the cations. The mean bond length averages each kind of bond's median. The formation energy is from the elements' crystals and molecules, whose runs had their own cutoff and k-meshes, with no correction. The electrons' responses are plain r²SCAN's. The spectrum is of independent electrons on a finer mesh, with the empty bands raised by HSE06's shift. Tauc's line is fitted where α is 30,000 to 200,000 per cm, and no gap is given where it ends well below the cells' lowest transitions. The index is at 633 nm, from ε∞ in a finite field, with that spectrum's dispersion.", "check_against_measurements": {"summary": "Against measurements on dense films and bulk glasses of oxides and oxynitrides, this method's mean error, and its root-mean-square error in a change, were: density 1% low and 5% (45 cases); Young's modulus 18% low and 21% (29 cases); index 1% high and 3% (34 cases); dielectric constant κ 3% low and 37% (76 cases); Tauc gap 13% low and 23% (31 cases, and 1 with no value). Over amorphous materials of all sorts, they were 1% high and 2% for 50 bond lengths, and 1% high and 13% for 53 coordination numbers. No formation energy or thermal conductivity was compared.", "properties": {"density": {"bar": "met", "least_change_taken_as_resolved": "12%"}, "Young's modulus": {"bar": "missed, with an error in a change of 21% (23% among films), against a bar of 11% and 64% for predicting no change", "least_change_taken_as_resolved": "26%"}, "refractive index": {"bar": "missed, with an error in a change of 4.1% among films, against a bar of 3.5% and 19% for predicting no change", "least_change_taken_as_resolved": "7%"}, "dielectric constant κ": {"bar": "missed, with an error in a change of 37% (45% among films), against a bar of 15% and 90% for predicting no change", "least_change_taken_as_resolved": "57%"}, "Tauc gap": {"bar": "missed, with an error in a change of 23%, against a bar of 9% and 39% for predicting no change", "least_change_taken_as_resolved": "26%"}, "mean bond length": {"bar": "missed, with an error in a change of 2.7% among films, against a bar of 2% and 22% for predicting no change", "least_change_taken_as_resolved": "4%"}, "mean coordination number": {"bar": "missed, with an error in a change of 13% (15% among films), against a bar of 10% and 69% for predicting no change", "least_change_taken_as_resolved": "17%"}}}, "atoms_in_the_cell": {"Al": 8, "Hf": 15, "Nb": 8, "O": 66, "Si": 2}, "density_g_per_cm3": 6.678, "youngs_modulus_gpa": 125.119, "mean_coordination": 5.697, "mean_bond_length_angstrom": 1.993, "formation_energy_ev_per_atom": -3.322, "static_dielectric_constant": 18.94, "refractive_index": 2.049, "tauc_gap_ev": 4.418, "bulk_modulus_gpa": 124.5, "shear_modulus_gpa": 46.949, "electronic_dielectric_constant": 4.055, "hse06_gap_between_levels_at_gamma_ev": 4.103, "failures": [], "structure_from_the_learned_potential": {"cubic_cell_side_angstrom": 10.586, "positions_angstrom": {"Al": [[7.76, 5.124, 0.023], [0.787, 3.612, 4.159], [4.154, 9.78, 3.141], [3.639, 1.944, 3.256], [1.076, 2.245, 1.867], [1.941, 9.424, 9.802], [3.178, 0.916, 8.311], [8.855, 2.519, 9.608]], "Hf": [[10.514, 0.381, 4.563], [7.77, 0.66, 7.289], [5.292, 0.739, 5.537], [8.722, 3.171, 2.601], [2.621, 5.046, 6.773], [5.269, 6.741, 8.518], [7.889, 8.199, 6.298], [1.823, 3.812, 9.851], [0.091, 9.855, 7.491], [0.247, 6.619, 9.666], [5.676, 3.432, 8.304], [3.137, 8.744, 6.149], [3.429, 6.231, 3.864], [4.897, 0.832, 0.16], [0.288, 5.797, 2.343]], "Nb": [[4.79, 4.36, 1.039], [10.528, 8.712, 2.388], [8.734, 5.121, 5.848], [7.382, 10.212, 2.58], [0.43, 2.576, 7.27], [5.703, 3.892, 4.992], [7.208, 6.31, 2.992], [7.457, 9.359, 9.878]], "O": [[6.403, 7.898, 9.888], [10.174, 7.401, 3.548], [5.026, 2.652, 6.51], [1.862, 7.453, 2.455], [3.893, 6.261, 1.725], [3.684, 4.587, 10.151], [1.532, 0.185, 8.536], [2.076, 2.326, 0.497], [4.091, 0.809, 1.969], [6.876, 4.483, 6.427], [0.122, 3.698, 2.297], [5.601, 2.775, 0.476], [6.465, 0.007, 8.968], [9.951, 4.851, 4.43], [3.969, 8.88, 1.664], [6.508, 7.18, 7.179], [1.771, 5.087, 3.552], [6.47, 10.256, 0.849], [8.997, 6.014, 9.752], [7.184, 1.6, 5.739], [0.765, 10.014, 0.471], [6.559, 9.779, 6.328], [2.25, 2.739, 8.057], [7.461, 2.456, 8.483], [10.151, 1.37, 1.628], [9.896, 2.237, 4.165], [5.511, 5.737, 3.833], [3.889, 4.569, 5.115], [8.384, 3.463, 0.453], [6.387, 5.045, 9.396], [10.432, 7.419, 0.966], [9.538, 3.775, 6.861], [3.89, 3.616, 2.42], [8.988, 0.77, 9.976], [3.907, 8.302, 4.304], [8.571, 9.168, 8.247], [1.858, 2.214, 3.447], [8.914, 9.547, 0.988], [4.495, 1.944, 8.992], [3.875, 0.026, 6.913], [1.021, 5.259, 0.442], [0.611, 8.439, 8.833], [7.419, 4.099, 3.908], [3.796, 7.856, 7.805], [9.088, 9.839, 3.414], [9.662, 1.196, 7.664], [10.518, 3.042, 9.213], [1.229, 9.141, 6.054], [7.803, 6.807, 4.768], [2.546, 6.691, 5.722], [5.242, 2.294, 4.061], [1.056, 9.986, 3.246], [1.333, 3.705, 5.874], [8.767, 5.444, 2.116], [4.401, 5.047, 7.712], [9.235, 9.95, 5.942], [0.922, 1.099, 6.143], [6.464, 5.378, 1.32], [3.509, 10.352, 9.791], [7.634, 1.434, 2.545], [1.393, 5.392, 8.371], [2.441, 7.779, 10.431], [3.61, 0.387, 4.367], [9.255, 6.624, 6.792], [5.919, 10.108, 3.714], [7.151, 8.007, 2.404]], "Si": [[3.067, 7.614, 1.318], [9.945, 0.209, 0.539]]}}, "structure_relaxed_by_dft": {"cubic_cell_side_angstrom": 10.57, "positions_angstrom": {"Al": [[7.76, 5.108, 0.033], [0.796, 3.602, 4.153], [4.143, 9.774, 3.123], [3.648, 1.951, 3.242], [1.083, 2.218, 1.866], [1.938, 9.399, 9.77], [3.162, 0.917, 8.296], [8.84, 2.508, 9.584]], "Hf": [[10.504, 0.356, 4.566], [7.751, 0.683, 7.281], [5.265, 0.74, 5.545], [8.729, 3.175, 2.609], [2.623, 5.044, 6.753], [5.234, 6.747, 8.521], [7.867, 8.193, 6.293], [1.835, 3.794, 9.842], [0.076, 9.855, 7.49], [0.262, 6.601, 9.638], [5.644, 3.442, 8.315], [3.101, 8.723, 6.114], [3.434, 6.212, 3.844], [4.897, 0.81, 0.14], [0.299, 5.777, 2.323]], "Nb": [[4.8, 4.352, 1.028], [10.516, 8.685, 2.382], [8.711, 5.104, 5.825], [7.371, 10.208, 2.591], [0.43, 2.583, 7.268], [5.7, 3.884, 4.993], [7.214, 6.307, 2.988], [7.447, 9.339, 9.87]], "O": [[6.37, 7.888, 9.894], [10.157, 7.38, 3.546], [4.999, 2.655, 6.513], [1.867, 7.43, 2.442], [3.897, 6.242, 1.697], [3.705, 4.555, 10.102], [1.518, 0.2, 8.528], [2.082, 2.299, 0.495], [4.104, 0.81, 1.96], [6.853, 4.488, 6.433], [0.138, 3.681, 2.274], [5.6, 2.755, 0.469], [6.444, 0.012, 8.968], [9.936, 4.832, 4.4], [3.967, 8.868, 1.647], [6.482, 7.185, 7.179], [1.778, 5.071, 3.541], [6.472, 10.234, 0.863], [8.989, 5.998, 9.738], [7.157, 1.635, 5.741], [0.764, 9.993, 0.451], [6.538, 9.783, 6.324], [2.259, 2.731, 8.043], [7.437, 2.471, 8.479], [10.132, 1.364, 1.626], [9.902, 2.221, 4.153], [5.508, 5.713, 3.815], [3.878, 4.566, 5.112], [8.379, 3.447, 0.457], [6.362, 5.052, 9.415], [10.423, 7.405, 0.95], [9.521, 3.773, 6.854], [3.901, 3.623, 2.425], [8.941, 0.763, 9.974], [3.902, 8.293, 4.283], [8.563, 9.148, 8.254], [1.872, 2.22, 3.441], [8.911, 9.529, 1.01], [4.482, 1.928, 8.979], [3.841, 0.019, 6.897], [1.031, 5.24, 0.433], [0.616, 8.421, 8.804], [7.445, 4.123, 3.952], [3.759, 7.843, 7.782], [9.07, 9.809, 3.434], [9.638, 1.212, 7.691], [10.506, 3.037, 9.21], [1.188, 9.154, 6.008], [7.775, 6.814, 4.765], [2.527, 6.689, 5.69], [5.251, 2.291, 4.055], [1.065, 9.976, 3.215], [1.33, 3.703, 5.867], [8.764, 5.434, 2.105], [4.403, 5.054, 7.69], [9.192, 9.967, 5.958], [0.902, 1.101, 6.151], [6.47, 5.353, 1.336], [3.502, 10.316, 9.764], [7.628, 1.449, 2.565], [1.394, 5.366, 8.358], [2.435, 7.746, 10.394], [3.599, 0.395, 4.355], [9.235, 6.615, 6.766], [5.903, 10.092, 3.716], [7.153, 8.004, 2.395]], "Si": [[3.067, 7.597, 1.3], [9.93, 0.205, 0.531]]}}, "run_times": ["melt and quench on the learned potential PET-MAD-S 1.6 (with VASP's single points, to correct its pressure), 6 runs (96 to 99 atoms): 6,571 to 7,420 s each on 4 vCPUs (AMD EPYC).", "r²SCAN+rVV10 relaxation in VASP, 6 runs (96 to 99 atoms): 323 to 1,221 s each on 16 vCPUs (AMD EPYC, Intel Xeon).", "r²SCAN response to a field in VASP, 4 runs (98 to 99 atoms): 1,898 to 2,838 s each on 16 vCPUs (AMD EPYC).", "r²SCAN+rVV10 force constants in VASP, 4 runs (98 to 99 atoms): 460 to 1,072 s each on 16 vCPUs (AMD EPYC, Intel Xeon).", "r²SCAN+rVV10 elastic constants in VASP, 6 runs (96 to 99 atoms): 1,086 to 1,754 s each on 16 vCPUs (AMD EPYC).", "HSE06 levels in VASP, 4 runs (98 to 99 atoms): 135 to 292 s each on 16 vCPUs (AMD EPYC, Intel Xeon).", "r²SCAN optical spectrum in VASP, 4 runs (98 to 99 atoms): 591 to 776 s each on 16 vCPUs (AMD EPYC)."]}